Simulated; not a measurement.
{"formula": "C8H8N6O12", "space_group": "P-1", "property": "Bader charges", "method": {"name": "r²SCAN+rVV10, with Bader's analysis of the density", "program": "our DFT code", "known_error": "In our tests on over 100 crystals, our DFT code's and VASP's mean charges of an element differed by 0.01 e in the median, and by about 0.3 e at most, in perchlorates, where our DFT code's match a calculation with all the electrons."}, "notes": ["Sites are numbered by element in the order of the structure's list, and are given only where an element's atoms differ by 0.05 e or more.", "A Bader charge is not an oxidation state: in a salt it's usually smaller, and in an alloy it also counts how the atoms share the space.", "Our own script averages the atoms' charges, and gives any maximum of the density on a bond between two like atoms of a non-metal or metalloid to those atoms.", "The remaining notes are on the crystal's structure and ground state.", "In a crystal of molecules, the gap in r²SCAN+rVV10 was typically 35 to 45% narrower than by G₀W₀ in our tests."], "values": {"mean_charges_e": {"C": 0.84, "H": 0.11, "O": -0.67, "N": 0.08}, "charges_of_unlike_sites_e": {"C1": 0.65, "C2": 0.83, "C3": 1.25, "C4": 0.87, "C5": 1.58, "C6": -0.03, "C7": 1.58, "C8": -0.02, "H1": 0.15, "H2": 0.17, "H3": 0.09, "H4": 0.11, "H5": 0.11, "H6": 0.08, "H7": 0.07, "H8": 0.07, "O1": -0.4, "O2": -0.43, "O3": -0.42, "O4": -1.12, "O5": -0.41, "O6": -0.4, "O7": -1.24, "O8": -0.47, "O9": -1.13, "O10": -0.4, "O11": -1.23, "O12": -0.41, "N1": 0.55, "N2": -1.12, "N3": 0.53, "N4": -0.79, "N5": 0.58, "N6": 0.75}, "mean_basin_volumes_Å3": {"C": 6.7, "H": 6.0, "O": 15.9, "N": 8.2}}, "structure": {"cell": {"a": 8.611, "b": 8.557, "c": 10.366, "alpha": 84.68, "beta": 88.95, "gamma": 71.36}, "sites": [["C", "2i", 0.0027, 0.1442, 0.2676], ["C", "2i", 0.0137, 0.7141, 0.2851], ["C", "2i", 0.0301, 0.0167, 0.735], ["C", "2i", 0.1625, 0.2076, 0.7686], ["C", "2i", 0.2394, 0.4942, 0.2206], ["C", "2i", 0.3424, 0.4336, 0.1078], ["C", "2i", 0.3819, 0.3068, 0.7017], ["C", "2i", 0.4987, 0.3015, 0.5939], ["H", "2i", 0.0209, 0.6275, 0.3703], ["H", "2i", 0.1838, 0.2555, 0.8581], ["H", "2i", 0.2778, 0.4812, 0.0163], ["H", "2i", 0.4487, 0.4769, 0.1109], ["H", "2i", 0.4304, 0.3721, 0.5082], ["H", "2i", 0.3868, 0.2988, 0.117], ["H", "2i", 0.4075, 0.647, 0.3802], ["H", "2i", 0.4465, 0.8252, 0.4312], ["O", "2i", 0.005, 0.3625, 0.1106], ["O", "2i", 0.0771, 0.1108, 0.0547], ["O", "2i", 0.0852, 0.608, 0.6356], ["O", "2i", 0.1142, 0.6363, 0.1846], ["O", "2i", 0.1649, 0.0941, 0.4556], ["O", "2i", 0.2441, 0.7616, 0.6226], ["O", "2i", 0.2597, 0.4332, 0.3312], ["O", "2i", 0.2686, 0.7827, 0.8893], ["O", "2i", 0.2792, 0.2192, 0.6748], ["O", "2i", 0.2902, 0.0863, 0.2712], ["O", "2i", 0.3702, 0.3777, 0.7983], ["O", "2i", 0.392, 0.966, 0.9103], ["N", "2i", 0.0277, 0.2161, 0.1298], ["N", "2i", 0.0725, 0.8498, 0.3151], ["N", "2i", 0.1225, 0.7282, 0.6567], ["N", "2i", 0.1687, 0.0352, 0.7897], ["N", "2i", 0.1719, 0.1053, 0.3392], ["N", "2i", 0.285, 0.9198, 0.8693]], "relaxed_in": "r²SCAN+rVV10", "starting_structure": "a measured one from the Crystallography Open Database"}, "ground_state": {"method": "r²SCAN+rVV10", "program": "our DFT code", "energy_above_hull_meV_per_atom": 628, "magnetic_order": "none"}, "notes_on_the_results": {"notes": ["The basins leave out 5% of the cell, where the density is under 0.001 electrons per bohr³.", "The remaining notes are on the crystal's structure and ground state.", "Its volume ends 7% smaller than in the measured structure from which it began. The calculation leaves out thermal and zero-point expansion."]}, "run_times": {"this_property": ["Our DFT code, r²SCAN+rVV10 single point with Bader charges (68 atoms, 64 k-points): 92 s on 16 vCPUs (Intel Xeon)."]}}